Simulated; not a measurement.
{"formula": "K3Li2GaF9", "space_group": "P-3m1", "property": "magnetocrystalline anisotropy and orbital moments", "method": {"name": "r²SCAN with spin–orbit coupling, by second variation with a local stand-in for r²SCAN's exchange–correlation kernel in the spins' response", "program": "dft", "known_error": "On 20 ferromagnetic metals in our tests, given their measured structures and orders, it had the measured easy direction for 15 and the anisotropy constant within a factor of two for 10, but another order can reverse its sign."}, "notes": ["These values belong to the calculated collinear order, which may well not be the real one, and another order would have others.", "The finest k-mesh has 2,304 points, with 109 empty bands and a smearing of 0.1 eV.", "An element's sites are numbered as they come in the structure.", "The remaining notes are on the crystal's structure and ground state.", "r²SCAN can give a metal moments that are too large, or that the real one lacks, and can choose the wrong order."], "caution": "The crystal's structure or ground state is in some doubt; see the notes after the results.", "structure": {"cell": {"a": 5.533, "c": 7.03}, "sites": [["K", "1a", 0, 0, 0], ["K", "2d", "1/3", "2/3", 0.3252], ["Li", "2d", "1/3", "2/3", 0.8138], ["Ga", "1b", 0, 0, 0.5], ["F", "3e", 0.5, 0, 0], ["F", "6i", 0.1609, 0.8391, 0.6562]], "relaxed_in": "r²SCAN", "starting_structure": "a calculated one from the Alexandria database"}, "values": {"anisotropy_constant_MJ_per_m3": null}, "ground_state": {"method": "r²SCAN", "program": "dft", "energy_above_hull_meV_per_atom": 30, "magnetic_order": "ferromagnetic", "kind_of_order_is_decided_in_this_method": false}, "notes_on_the_results": {"notes": ["None of the figures below is given as a value, since it is an oxide or a halide that comes out as a metal, which is often false and then spoils the anisotropy.", "Spin–orbit coupling is added to the collinear state by second variation. In r²SCAN the spin moments within atomic spheres are F1 0.33 μB. The net spin moment gives μ₀M = 0.06 T.", "The easy axis comes out as c. Spins at right angles to it, along a, cost 0.0389 meV per magnetic atom more, so K = 0.100 MJ/m³, to within about 0.007 from the k-points and their smearing.", "Orbital moments within atomic spheres, in second variation, with the spins along c and then along a, and positive where parallel to the atom's spin: F1 0.012 and 0.005 μB.", "The remaining notes are on the crystal's structure and ground state.", "The magnetic order is undecided, since the lowest states are too close to rank with confidence.", "The ground state's Fermi level lies about 0.2 eV below a gap of about 7.5 eV, with 1 hole between them for every 15 atoms. The crystal's carriers and moments are those of holes in its anions' p bands. A functional without exact exchange spreads such holes too far, and so can a hybrid on the same symmetric structure. A real crystal would probably trap them, on single anions or in bonds between two, and not be a magnetic metal."]}, "run_times": {"this_property": ["r²SCAN single point with force-theorem magnetic anisotropy, 2 runs (15 atoms, 288 k-points, spin-polarised): 15 s and 2.8 min (2,304-point k-mesh for the non-self-consistent bands) on 16 vCPUs.", "pymatgen, Ewald sums of magnetic dipoles: 2 s on 4 vCPUs (Intel Xeon).", "Together these used 49 vCPU-minutes."]}}